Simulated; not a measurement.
{"formula": "Ru2NbIn", "space_group": "P4/mmm", "property": "Mössbauer parameters", "of": {"nucleus": "99Ru"}, "method": {"name": "r²SCAN", "program": "dft", "known_error": "In our tests its isomer shifts missed 11 measured ones by 0.06 mm/s on average, of a range of 1.9."}, "notes": ["The parameters are for atoms at rest. Velocities are for the γ ray of 89.4 keV. The coupling is eQVzz, for the excited level's tabulated quadrupole moment Q of +231 mb (Stone, IAEA, INDC(NDS)-0833, 2021).", "The isomer shift is against Ru metal, from the density at the nucleus by a straight line that is fitted to the measured shifts of 11 sites. Four of those are complex ions, which we calculated in salts of our own choice. We haven't compared this nucleus's calculated couplings with measured ones.", "Spin–orbit coupling is left out, which can move the gradients at and beside In. In our tests it moved some heavy elements' by next to nothing, and Bi's in Bi₂Se₃ by over half."], "structure": {"cell": {"a": 3.192, "c": 6.336}, "sites": [["Ru", "2g", 0, 0, 0.2335], ["Nb", "1c", 0.5, 0.5, 0], ["In", "1d", 0.5, 0.5, 0.5]], "relaxed_in": "r²SCAN", "starting_structure": "a calculated one from the Open Quantum Materials Database"}, "values": {"sites": {"Ru": {"isomer_shift_mm_per_s": -0.33, "quadrupole_coupling_mm_per_s": -0.34, "Vzz_1e21_V_per_m2": -4.43, "asymmetry": 0, "Vzz_axis": "along c (towards a neighbouring Ru)"}}}, "ground_state": {"method": "r²SCAN", "program": "dft", "energy_above_hull_meV_per_atom": 38, "magnetic_order": "none"}, "notes_on_the_results": {"notes": ["By Löwdin's projections, Ru's d orbitals hold 7.44 electrons, and dxy + dx²−y² − (dxz + dyz)/2 − dz² is −0.07, with z along the axis of Vzz. These counts move charge from anions to cations, so they compare only between sites with like neighbours, and to about 0.03 electron. A positive imbalance makes Vzz more positive, but uneven p orbitals, which aren't counted, often outweigh it.", "The remaining notes are on the crystal's structure and ground state.", "The crystal lies 38 meV per atom above another structure of this formula, one from the Materials Project in space group Fm-3m."]}, "run_times": {"this_property": ["r²SCAN single point with electric field gradients (4 atoms, 15,000 k-points): 19 s on 16 vCPUs (Intel Xeon).", "r²SCAN single point with electric field gradients (4 atoms, 5,832 k-points): 20 s on 4 vCPUs (Intel Xeon).", "r²SCAN single point (4 atoms, 3,150 k-points): 16 s on 4 vCPUs (Intel Xeon).", "Together these used 7.5 vCPU-minutes."]}}